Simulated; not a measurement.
{"formula": "Mn3O2F6", "space_group": "Pc", "property": "Bader charges", "method": {"name": "r²SCAN+U (U = 1.7 eV on Mn), with Bader's analysis of the density", "program": "our DFT code", "known_error": "In our tests on over 100 crystals, our DFT code's and VASP's mean charges of an element differed by 0.01 e in the median, and by about 0.3 e at most, in perchlorates, where our DFT code's match a calculation with all the electrons."}, "notes": ["Sites are numbered by element in the order of the structure's list, and are given only where an element's atoms differ by 0.05 e or more.", "A Bader charge is not an oxidation state: in a salt it's usually smaller, and in an alloy it also counts how the atoms share the space.", "Our own script averages the atoms' charges, and gives any maximum of the density on a bond between two like atoms of a non-metal or metalloid to those atoms.", "Electrons between the atoms, as in an electride, count as an atom's unless the density has a maximum there.", "The remaining notes are on the crystal's structure and ground state.", "r²SCAN+U can choose the wrong magnetic order, or give one to a crystal that really has none.", "With a U, an order of the d orbitals can distort a crystal far more than it really does."], "caution": "The crystal's structure or ground state is in some doubt; see the notes after the results.", "values": {"mean_charges_e": {"Mn": 2.05, "O": -1.06, "F": -0.67}, "charges_of_unlike_sites_e": {"Mn1": 2.16, "Mn2": 1.95, "Mn3": 2.05}, "mean_basin_volumes_Å3": {"Mn": 7.3, "O": 12.4, "F": 13.0}}, "structure": {"cell": {"a": 5.407, "b": 4.7, "c": 9.869, "beta": 95.06}, "sites": [["Mn", "2a", 0, 0.2232, 0], ["Mn", "2a", 0.227, 0.2334, 0.7448], ["Mn", "2a", 0.4786, 0.2733, 0.4905], ["O", "2a", 0.2098, 0.0679, 0.5664], ["O", "2a", 0.2505, 0.4081, 0.9173], ["F", "2a", 0.0424, 0.4159, 0.1604], ["F", "2a", 0.4394, 0.0976, 0.3254], ["F", "2a", 0.5147, 0.4213, 0.6652], ["F", "2a", 0.73, 0.0267, 0.0593], ["F", "2a", 0.7641, 0.4907, 0.437], ["F", "2a", 0.9481, 0.0529, 0.829]], "relaxed_in": "r²SCAN+U (U = 1.7 eV on Mn)", "starting_structure": "a calculated one from the Materials Project"}, "ground_state": {"method": "r²SCAN+U", "program": "our DFT code", "energy_above_hull_meV_per_atom": 63, "magnetic_order": "ferromagnetic", "kind_of_order_is_decided_in_this_method": false}, "notes_on_the_results": {"notes": ["The remaining notes are on the crystal's structure and ground state.", "The crystal's relaxation began in space group P2_1/c with 22 atoms in the primitive cell, and didn't keep that symmetry.", "The gap depends on the magnetic order: on the k-points of the final runs in r²SCAN+U, an order with opposed spins at +5.8 meV per Mn has a gap of about 0.7 eV, where the given order has none.", "The crystal comes out as a metal with its U, which suits insulators: a U favours moments, and an order of charges or orbitals that would open a gap can be missed."]}, "run_times": {"this_property": ["Our DFT code, r²SCAN+U single point with Bader charges (22 atoms, 360 k-points, spin-polarised): 5.8 min on 16 vCPUs (Intel Xeon)."]}}